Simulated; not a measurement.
{"title": "Later ligand exchange, on amorphous SiO₂ with 4.1 OH per nm²: first ZrCl₄ binds at O–H and loses Cl as HCl; and in this step the grafted group loses Cl as HCl to another O–H", "sort": "later ligand exchange", "process": "Steps of this sort occur in a precursor's half-cycle of atomic layer deposition. These molecules and this surface are one of many combinations that were calculated for comparison, and need not be a working process.", "equation": "O–H* + O–ZrCl₃* → (O)₂ZrCl₂* + HCl", "notation": "A star marks what is bound to the surface. The atoms before a grafted atom count the surface's hydrogens that its ligands have taken, and it may be bonded to more.", "surface": "amorphous SiO₂ with 4.1 OH per nm², carrying the product of O–H* + ZrCl₄ → O–ZrCl₃* + HCl. Its Zr atom is bonded to one O and one OH of the face's own", "molecules": ["ZrCl₄, zirconium tetrachloride", "HCl, hydrogen chloride"], "series": [{"series": "on several surfaces: first ZrCl₄ binds at X–H and loses Cl as HCl; and in this step the grafted group loses Cl as HCl to another X–H", "what_changes": "the surface", "here": "amorphous SiO₂ with 4.1 OH per nm²"}, {"series": "on amorphous SiO₂ with 4.1 OH per nm²: first MCl₄ binds at O–H and loses Cl as HCl; and in this step the grafted group loses Cl as HCl to another O–H", "what_changes": "the central atom M", "here": "Zr"}, {"series": "on amorphous SiO₂ with 4.1 OH per nm²: first ZrL₄ binds at O–H and loses L as HL; and in this step the grafted group loses L as HL to another O–H", "what_changes": "the ligand L", "here": "Cl"}, {"series": "on amorphous SiO₂ with 4.1 OH per nm²: ZrCl₄ loses one Cl after another, the first as it arrives from the gas", "what_changes": "the number of ligands already lost", "here": 1}], "method": {"slab": "The slab was cut from a glass that the learned potential PET-MAD-S 1.6 quenched from the melt, and that r²SCAN+rVV10 relaxed to zero stress. Its lower part is held, and the cut bonds there are capped with H or OH. That potential chose which silanols to condense, and annealed the top, and r²SCAN+rVV10 then chose among several forms. This is one patch of 1.5 nm² of one glass, whose sites differ from each other and from other patches'. It has strained small rings, and hollows about 5 Å deep. The first exchange was kept to silanols with another Si's within 3.2 Å, so that a second is in reach. For this record DFT relaxed all but the 34 held atoms of the slab's 104 (ZrSi₂₉H₁₁O₆₀Cl₃), in a periodic cell of 12.05 by 12.04 Å at 91° (1.45 nm²) that is 25 Å high.", "dft": "Plane-wave PAW DFT in our DFT code, with a cutoff of 540 eV (around which the plane waves fade out), the Γ point alone, Gaussian smearing of 0.01 eV and a dipole correction. Each gas is one molecule in a box, at the same cutoff. Structures were converged on r²SCAN+rVV10's own forces, to 0.03 eV/Å unless a doubt says otherwise, by our optimiser, in which a learned potential only chooses the next point. Each energy is then a single point with a search for lower electronic states, magnetic ones included. The values in HSE06-D3(BJ), rev-vdW-DF2, RPBE and ωB97M-V are such single points on r²SCAN+rVV10's structures, and not those methods' own minima or saddles. RPBE has no dispersion term, so can put a state that dispersion binds, as it does a large adsorbed molecule, far too high.", "search": "Paths were searched with the potential PET-MAD (PET-MAD-S 1.6, learned from r²SCAN without spin), with D3(BJ) added. From 15 choices of reacting atoms it relaxed 213 poses with the bonds half made, tried to climb from 35 of them to saddles, and drove the bonds from 20 other starts, and found 36 paths, repeats included. The choices were of these sorts: at an OH bonded to one Si and one Zr, with that group's own hydrogen; at an OH bonded to one Si, with that group's own hydrogen; at an OH bonded to one Si and one Zr, with the proton of a neighbour, an OH bonded to one Si. A second learned potential made 175 further searches for saddles. 7 of the lowest paths were then tried in DFT. The record gives one that runs downhill from the gas if there is one, and otherwise the lowest, preferring those without side reactions. Each saddle has a negative curvature in DFT, and was followed down on both sides. A lower path, or another reaction altogether, may exist.", "clusters": "A value “on a cluster” is the slab's in ωB97M-V, plus the named method's less ωB97M-V's on H5Cl3O3SiZr, which is cut from each structure around the reacting atoms, with H on its 3 cut bonds. A gas is its own cluster. Those runs are our DFT code's, all-electron and scalar-relativistic, with the functionals in x2c-TZVPPall with added diffuse functions, and with no counterpoise correction. CCSD(T) is on restricted Hartree–Fock orbitals, with a frozen core and frozen natural orbitals, in x2c-TZVPPall, and MP2 adds the step to x2c-QZVPPall with diffuse functions, without extrapolating. Whatever the cluster leaves out, such as most of a molecule's binding by dispersion, stays the hybrid's. As a test of the cut, the change from r²SCAN+rVV10 to ωB97M-V in the barrier differs by 0.01 eV between cluster and slab, or 1% of that value.", "zero_point_terms": "They are harmonic, from the vibrations of 10 atoms at and around the reacting bonds, with all the others held. Each is for r²SCAN+rVV10's own states, and needn't suit a method whose value is between others.", "warnings": "The optimiser's points go through the program's interface for dynamics, which can warn of a trajectory's energy whenever the search jumps to an unrelated structure. A real change of electronic state at a given structure shows against its single point, and is then listed as a doubt."}, "known_errors": ["This sort of step missed our check against measurements. Against 4 measured apparent activation energies, of silanes with silica's OH and of water with Al–CH₃, with zero-point terms added, r²SCAN+rVV10 was off by 0.27 eV on average (31% of their mean size), and too low in 2. On the same structures the error was 0.26 eV (30%) in HSE06-D3(BJ), 0.28 eV (33%) in rev-vdW-DF2, 0.48 eV (56%) in RPBE. Of 5 differences over 0.3 eV between those cases, r²SCAN+rVV10 had the right sign in 3, and was off by 0.45 eV (55%) on average. One reference was measured in supercritical CO₂, and one is our slope through two measured rates. No barrier of a metal precursor, or on a nitride, was checked. As a rough test of energies, one molecule's ligand exchanges in r²SCAN+rVV10 released this share of a whole cycle's measured heat, which includes the film's condensation: 72% for Al₂O₃.", "In 97 random steps of this kind, searched with one potential, a second search with twice the tries found a path more than 0.1 eV lower, or one with no barrier, in 16, where barriers averaged 0.9 eV. Three slower ones hadn't ended, and neither search can find a mechanism that wasn't among its routes.", "On our structures, mostly of non-metals, VASP's single points repeated 133 of r²SCAN+rVV10's barriers to 0.008 eV on average (1% of their mean size), and 159 reaction energies to 0.012 eV (1%). A finer k-mesh moved such values by under 0.01 eV on average (under 1%), and by 0.17 eV at most.", "Energies are electronic ones, extrapolated to no smearing, with no zero-point, thermal or entropy terms and no spin–orbit coupling. They hold for this slab and coverage, and the slab's size wasn't varied for this case."], "doubts": ["Some of these results are doubtful; see the notes after them."], "reacting_bonds": {"site_and_mechanism": "at an OH bonded to one Si and one Zr, with the proton of a neighbour, an OH bonded to one Si", "bonds_to_form": ["H95–Cl104"], "bonds_to_break": ["O94–H95"], "pairs_that_the_search_drew_together": ["H98–O94"], "bonds_free_to_break_or_stay": ["Zr101–Cl104", "O96–H98"]}, "outcome": "One saddle was found on the path. The path's largest rise is from the surface before the step to the products apart.", "values": [{"quantity": "barrier", "definition": "The energy of the saddle less that of the surface before the step. The path itself starts 0.22 eV above the latter, and no barrier between those two was calculated.", "eV": {"r²SCAN+rVV10": 0.54, "CCSD(T) on a cluster": 0.57, "HSE06-D3(BJ)": 0.51, "rev-vdW-DF2": 0.45, "RPBE": 0.32, "ωB97M-V": 0.57}, "agreement": "The slab's 4 methods with dispersion span 0.12 eV, or 22% of r²SCAN+rVV10's value.", "zero_point_term_to_add_eV": {"r²SCAN+rVV10": -0.12}}, {"quantity": "reverse barrier", "definition": "The energy of the saddle less that of the path's end.", "eV": {"r²SCAN+rVV10": 0.0, "CCSD(T) on a cluster": 0.02, "HSE06-D3(BJ)": 0.0, "rev-vdW-DF2": 0.0, "RPBE": 0.0, "ωB97M-V": 0.02}, "agreement": "The slab's 4 methods with dispersion span 0.02 eV.", "zero_point_term_to_add_eV": {"r²SCAN+rVV10": -0.01}}, {"quantity": "largest rise", "definition": "Each method's own largest rise from one state to a later one, between the reactants and the products, among the states that it calculated. In r²SCAN+rVV10 it's from the surface before the step to the products apart.", "eV": {"r²SCAN+rVV10": 0.92, "CCSD(T) on a cluster": 0.8, "HSE06-D3(BJ)": 0.8, "rev-vdW-DF2": 0.7, "RPBE": 0.32, "ωB97M-V": 0.84}, "agreement": "The slab's 4 methods with dispersion span 0.22 eV, or 24% of r²SCAN+rVV10's value.", "zero_point_term_to_add_eV": {"r²SCAN+rVV10": -0.17}}, {"quantity": "reaction energy", "definition": "The energy of the products apart less that of the surface before the step. It's negative where the step releases energy. The surface after was relaxed from this path's end, and may not be in its lowest form.", "eV": {"r²SCAN+rVV10": 0.92, "CCSD(T) on a cluster": 0.8, "HSE06-D3(BJ)": 0.8, "rev-vdW-DF2": 0.7, "RPBE": 0.13, "ωB97M-V": 0.84}, "agreement": "The slab's 4 methods with dispersion agree on the sign, and span 0.22 eV, or 24% of r²SCAN+rVV10's value. RPBE, without dispersion, has the same sign as r²SCAN+rVV10.", "zero_point_term_to_add_eV": {"r²SCAN+rVV10": -0.17}}, {"quantity": "reaction energy before anything leaves", "definition": "The energy of the path's end less that of the surface before the step.", "eV": {"r²SCAN+rVV10": 0.53, "CCSD(T) on a cluster": 0.55, "HSE06-D3(BJ)": 0.51, "rev-vdW-DF2": 0.44, "RPBE": 0.32, "ωB97M-V": 0.55}, "agreement": "The slab's 4 methods with dispersion agree on the sign, and span 0.11 eV, or 21% of r²SCAN+rVV10's value. RPBE, without dispersion, has the same sign as r²SCAN+rVV10.", "zero_point_term_to_add_eV": {"r²SCAN+rVV10": -0.11}}, {"quantity": "desorption energy of what leaves", "definition": "The energy of the products apart less that of the path's end. It includes the surface's relaxation afterwards, and no barrier to it was searched for.", "eV": {"r²SCAN+rVV10": 0.38, "CCSD(T) on a cluster": 0.25, "HSE06-D3(BJ)": 0.29, "rev-vdW-DF2": 0.26, "RPBE": -0.19, "ωB97M-V": 0.29}, "agreement": "The slab's 4 methods with dispersion agree on the sign, and span 0.12 eV, or 32% of r²SCAN+rVV10's value. RPBE, without dispersion, has the opposite sign to r²SCAN+rVV10.", "zero_point_term_to_add_eV": {"r²SCAN+rVV10": -0.06}}], "rate_constants": {"about": "log₁₀ of rates in s⁻¹ over one saddle at one site, by harmonic transition-state theory. Each takes its method's energies, and r²SCAN+rVV10's quantum vibrations of the atoms that the zero-point terms cover, with those under 50 cm⁻¹ raised to that. The spread is that of the methods with dispersion. It isn't the whole error, since tunnelling, other paths, anharmonic motion and the other atoms' entropy are left out. None is given where a barrier is too low for the theory, or from a molecule that the method binds by under 3kT. They haven't been checked against measurements, and aren't rates of growth or etching.", "tables": [{"of": "From the surface before the step over the saddle. The products lie above this saddle, so the whole step can be far slower.", "rates": [{"celsius": 100, "log10_per_second": {"r²SCAN+rVV10": 6.9, "CCSD(T) on a cluster": 6.4, "HSE06-D3(BJ)": 7.2, "rev-vdW-DF2": 8.1, "RPBE": 9.8, "ωB97M-V": 6.4}, "spread_in_decades": 1.7}, {"celsius": 200, "log10_per_second": {"r²SCAN+rVV10": 8.1, "CCSD(T) on a cluster": 7.7, "HSE06-D3(BJ)": 8.4, "rev-vdW-DF2": 9.0, "RPBE": 10.4, "ωB97M-V": 7.7}, "spread_in_decades": 1.3}, {"celsius": 300, "log10_per_second": {"r²SCAN+rVV10": 8.9, "CCSD(T) on a cluster": 8.6, "HSE06-D3(BJ)": 9.1, "rev-vdW-DF2": 9.7, "RPBE": 10.8, "ωB97M-V": 8.6}, "spread_in_decades": 1.1}, {"celsius": 400, "log10_per_second": {"r²SCAN+rVV10": 9.5, "CCSD(T) on a cluster": 9.2, "HSE06-D3(BJ)": 9.7, "rev-vdW-DF2": 10.1, "RPBE": 11.1, "ωB97M-V": 9.2}, "spread_in_decades": 0.9}]}]}, "notes": ["A separate search over sites and conformers found no product of this equation alone that lies more than 0.05 eV below this path's."], "states": {"about": "All of these are r²SCAN+rVV10's, unless a key names another method. An atom's number is its place in the cell, and a bonded neighbour is any atom within about 1.3 times the sum of the covalent radii, which at a saddle can be a mere contact. Energies count from the surface before the step, with any arriving gas far away. An imaginary wavenumber is from DFT's curvature along a direction that the optimiser's model gave, so its size is a lower limit. Stiff vibrations are the harmonic ones above 1300 cm⁻¹, of the atoms around the reacting bonds alone. A slab's gap and edges are those of the whole thin slab at its k-points, surface states and underside included, so they aren't the material's own. Where a molecule has no bound empty level, its LUMO is a state of its box. The dipole is the whole cell's, and is positive where its positive end is on top.", "in_order": [{"state": "the surface before the step", "is": "a minimum", "energy_eV": 0.0, "lengths_Å": {"H95–Cl104": 4.06, "O94–H95": 0.97, "H98–O94": 3.22, "Zr101–Cl104": 2.41, "O96–H98": 0.98}, "stiff_vibrations_per_cm": [3510, 3563], "bonded_neighbours_Å": {"O94": "H95 0.97, Si72 1.59", "H95": "O94 0.97", "O96": "H98 0.98, Si72 1.67, Zr101 2.24", "H98": "O96 0.98", "Zr101": "O97 1.98, O96 2.24, Cl102 2.33, Cl103 2.38, Cl104 2.41", "Cl104": "Zr101 2.41"}, "bader_charges_e": {"O94": -1.49, "H95": 0.66, "O96": -1.45, "H98": 0.65, "Zr101": 2.51, "Cl104": -0.66}, "gap_eV": {"r²SCAN+rVV10": 5.15, "HSE06-D3(BJ)": 6.09}, "band_edges_from_the_vacuum_eV": {"r²SCAN+rVV10": {"highest_filled": -8.41, "lowest_empty": -3.26}, "HSE06-D3(BJ)": {"highest_filled": -9.04, "lowest_empty": -2.95}}, "dipole_e_Å": -0.94}, {"state": "the path's start", "is": "a minimum", "energy_eV": 0.22, "lengths_Å": {"H95–Cl104": 1.82, "O94–H95": 1.05, "H98–O94": 1.01, "Zr101–Cl104": 2.54, "O96–H98": 3.55}}, {"state": "the saddle", "is": "a saddle", "energy_eV": 0.54, "lengths_Å": {"H95–Cl104": 1.35, "O94–H95": 1.64, "H98–O94": 0.98, "Zr101–Cl104": 2.9, "O96–H98": 3.35}, "angles_deg": {"O94–H95–Cl104": 165, "Zr101–Cl104–H95": 95}, "imaginary_wavenumber_per_cm": 39, "stiff_vibrations_per_cm": [2073, 3450], "bonded_neighbours_Å": {"O94": "H98 0.98, Si72 1.63", "H95": "Cl104 1.35", "O96": "Si72 1.61, Zr101 1.93", "H98": "O94 0.98", "Zr101": "O96 1.93, O97 1.93, Cl102 2.35, Cl103 2.41, Cl104 2.90", "Cl104": "H95 1.35, Zr101 2.90"}, "bader_charges_e": {"O94": -1.48, "H95": 0.44, "O96": -1.46, "H98": 0.68, "Zr101": 2.54, "Cl104": -0.45}, "gap_eV": {"r²SCAN+rVV10": 5.44, "HSE06-D3(BJ)": 6.44}, "dipole_e_Å": -0.69}, {"state": "the path's end", "is": "a minimum", "energy_eV": 0.53, "lengths_Å": {"H95–Cl104": 1.33, "O94–H95": 1.76, "H98–O94": 0.98, "Zr101–Cl104": 2.94, "O96–H98": 3.23}, "stiff_vibrations_per_cm": [2292, 3519], "bonded_neighbours_Å": {"O94": "H98 0.98, Si72 1.63", "H95": "Cl104 1.33", "O96": "Si72 1.61, Zr101 1.94", "H98": "O94 0.98", "Zr101": "O97 1.93, O96 1.94, Cl102 2.35, Cl103 2.42, Cl104 2.94", "Cl104": "H95 1.33, Zr101 2.94"}, "bader_charges_e": {"O94": -1.48, "H95": 0.41, "O96": -1.46, "H98": 0.67, "Zr101": 2.54, "Cl104": -0.42}, "gap_eV": {"r²SCAN+rVV10": 5.45, "HSE06-D3(BJ)": 6.49}, "dipole_e_Å": -0.63}, {"state": "the surface after the step", "is": "a minimum", "lengths_Å": {"H98–O94": 0.97, "O96–H98": 3.0}, "stiff_vibrations_per_cm": [3596], "bonded_neighbours_Å": {"O94": "H98 0.97, Si72 1.61", "O96": "Si72 1.62, Zr101 1.91", "H98": "O94 0.97", "Zr101": "O96 1.91, O97 1.94, Cl103 2.35, Cl102 2.37"}, "bader_charges_e": {"O94": -1.49, "O96": -1.45, "H98": 0.66, "Zr101": 2.53}, "gap_eV": {"r²SCAN+rVV10": 5.67, "HSE06-D3(BJ)": 6.8}, "band_edges_from_the_vacuum_eV": {"r²SCAN+rVV10": {"highest_filled": -8.39, "lowest_empty": -2.72}, "HSE06-D3(BJ)": {"highest_filled": -9.23, "lowest_empty": -2.43}}, "dipole_e_Å": -0.52}, {"state": "the leaving gas", "is": "a molecule of HCl", "lengths_Å": {"H95–Cl104": 1.28}, "stiff_vibrations_per_cm": [2970], "bonded_neighbours_Å": {"H95": "Cl104 1.28", "Cl104": "H95 1.28"}, "bader_charges_e": {"H95": 0.29, "Cl104": -0.29}, "homo_lumo_gap_eV": {"r²SCAN+rVV10": 7.77, "HSE06-D3(BJ)": 8.29}}]}, "structures": {"about": "Positions in Å of the reacting groups and the atoms that hold them, with the vacuum along +z. The slab is periodic in its plane, so two bonded atoms may be printed a cell apart. The minima and saddles are r²SCAN+rVV10's.", "the path's start": "Si72 8.27 6.42 14.69; O94 7.17 7.61 15.26; H95 6.68 7.30 16.13; O96 8.06 5.23 15.67; O97 7.35 2.68 16.23; H98 7.15 8.61 15.09; Zr101 7.44 4.27 17.36; Cl102 6.12 3.39 19.13; Cl103 9.60 4.37 18.37; Cl104 6.01 6.36 17.54", "the saddle": "Si72 8.27 6.39 14.73; O94 7.93 7.87 15.30; H95 7.97 7.58 16.91; O96 7.42 5.36 15.62; O97 7.44 2.65 16.22; H98 7.43 8.64 14.96; Zr101 7.68 4.29 17.21; Cl102 5.95 4.20 18.80; Cl103 9.94 3.87 17.94; Cl104 8.10 7.02 18.13", "the path's end": "Si72 8.32 6.40 14.72; O94 8.15 7.95 15.20; H95 8.27 7.63 16.93; O96 7.40 5.46 15.64; O97 7.41 2.71 16.19; H98 7.49 8.62 14.95; Zr101 7.75 4.33 17.17; Cl102 6.11 4.33 18.85; Cl103 10.01 3.78 17.84; Cl104 8.42 7.04 18.11"}, "notes_on_the_results": {"doubts": ["At the saddle none of the step's own bonds is clearly forming or breaking: each is either well beyond a bond's length or little changed by the unstable mode, in which O94 moves most. So it's either a very loose saddle or that of another motion on the way, such as a group's turning. Values that rest on it are this path's, and a better path may lie lower.", "The path starts where O96–H98 parted already. No path up to there was converged, so a higher saddle may come first."]}, "run_times": ["search for the lowest product with the learned potential PET-MAD and D3(BJ), 2 runs (104 to 106 atoms): 474 to 929 s each on 16 vCPUs (AMD EPYC).", "first guesses at the step's saddles with the learned potential PET-MAD and D3(BJ), 2 runs (104 to 106 atoms): 719 to 887 s each on 16 vCPUs (AMD EPYC).", "relaxations with a learned potential, and not DFT, 2 runs (102 to 104 atoms): 26 to 44 s each on one shared H100.", "checks of the proposed structures with the learned potential PET-MAD and D3(BJ), 3 runs (104 to 106 atoms): 32 to 174 s each on 8 vCPUs (AMD EPYC, Intel Xeon).", "r²SCAN+rVV10 relaxation in our DFT code, with the learned potential PET-MAD choosing the steps, 11 runs (101 to 104 atoms): 42 to 177 s each on 16 vCPUs (AMD EPYC).", "r²SCAN+rVV10 single point in our DFT code, with a search for lower electronic states, 15 runs (101 to 104 atoms): 40 to 237 s each on 16 vCPUs (AMD EPYC).", "r²SCAN+rVV10 relaxation of a molecule in our DFT code, with the learned potential PET-MAD choosing the steps, 2 runs (2 to 5 atoms): 16 to 29 s each on 8 vCPUs (AMD EPYC).", "r²SCAN+rVV10 single point of a molecule in our DFT code, with a search for lower electronic states, 2 runs (2 to 5 atoms): 25 to 39 s each on 8 vCPUs (AMD EPYC).", "search for the step's paths with the learned potential PET-MAD and D3(BJ) (104 atoms): 6,483 s on 16 vCPUs (AMD EPYC).", "searches for saddles and their ends with a learned potential, and not DFT, 3 runs (104 atoms): 27 to 84 s each on one shared H100.", "turning groups about their bonds, with no energies: 3 s on 4 vCPUs (AMD EPYC).", "r²SCAN+rVV10 search for saddles and their ends in our DFT code, with the learned potential PET-MAD choosing the steps (104 atoms): 2,454 s on 16 vCPUs (AMD EPYC).", "rev-vdW-DF2 single point of a molecule in our DFT code, with a search for lower electronic states (2 atoms): 20 s on 8 vCPUs (AMD EPYC).", "RPBE single point of a molecule in our DFT code, with a search for lower electronic states (2 atoms): 11 s on 8 vCPUs (AMD EPYC).", "HSE06-D3(BJ) single point of a molecule in our DFT code, with a search for lower electronic states (2 atoms): 17 s on 8 vCPUs (AMD EPYC).", "ωB97M-V single point of a molecule in our DFT code, with a search for lower electronic states (2 atoms): 44 s on 8 vCPUs (AMD EPYC).", "rev-vdW-DF2 single point in our DFT code, with a search for lower electronic states (104 atoms): 42 s on 16 vCPUs (AMD EPYC).", "RPBE single point in our DFT code, with a search for lower electronic states (104 atoms): 27 s on 16 vCPUs (AMD EPYC).", "HSE06-D3(BJ) single point in our DFT code, with a search for lower electronic states (104 atoms): 13 s on one H200.", "ωB97M-V single point in our DFT code, with a search for lower electronic states (104 atoms): 25 s on one H200.", "rev-vdW-DF2 single points on 3 structures in our DFT code, with a search for lower electronic states (104 atoms): 112 s on 16 vCPUs (AMD EPYC).", "RPBE single points on 3 structures in our DFT code, with a search for lower electronic states (104 atoms): 93 s on 16 vCPUs (AMD EPYC).", "HSE06-D3(BJ) single points on 3 structures in our DFT code, with a search for lower electronic states (104 atoms): 42 s on one H200.", "ωB97M-V single points on 3 structures in our DFT code, with a search for lower electronic states (104 atoms): 78 s on one H200.", "r²SCAN+rVV10 force constants by finite differences in our DFT code, 4 runs (102 to 104 atoms): 367 to 751 s each on 16 vCPUs (AMD EPYC).", "r²SCAN+rVV10 force constants by finite differences in our DFT code (2 atoms): 38 s on 8 vCPUs (AMD EPYC).", "single points of a molecule or a capped cluster in HSE06-D3(BJ), ωB97M-V, r²SCAN+rVV10, in a triple-zeta basis, in our DFT code, 5 runs (2 to 13 atoms): 5 to 22 s each on 8 vCPUs (AMD EPYC).", "CCSD(T) of a molecule or a capped cluster in a triple-zeta basis, with MP2 in a quadruple-zeta one, in our DFT code, 4 runs (11 to 13 atoms): 44 to 74 s each on 16 vCPUs (AMD EPYC).", "CCSD(T) of a molecule or a capped cluster in a triple-zeta basis, with MP2 in a quadruple-zeta one, in our DFT code (2 atoms): 5 s on 8 vCPUs (AMD EPYC)."]}